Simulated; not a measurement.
{"formula": "Hf2RhIrAs2", "space_group": "Pm", "property": "self-trapping of a carrier as a small polaron", "of": {"carrier": "electron"}, "method": {"name": "r²SCAN supercell at one k-point, searched from several distortions in PBEsol, with the carrier's self-interaction avoided by taking its energy from an orbital of the distorted, neutral cell and its forces from a run with a twentieth of it", "program": "VASP 6.6.1, with our DFT code for the permittivities", "known_error": "In 34 cases in oxides and halides, of which only three were free holes, it agreed with measurement on whether a carrier traps itself."}, "notes": ["A starting distortion around a single atom was calculated for Rh, and for no other element.", "Only a few of the crystal's bonds and sites were distorted, so a trap elsewhere isn't ruled out.", "The values leave out spin–orbit coupling.", "The remaining notes are on the crystal's structure and ground state.", "The ground state's band edges weren't searched for again with spin–orbit coupling, so its gap with that may be too wide. The ground state's two gaps alone don't show whether spin–orbit coupling has inverted the bands."], "caution": "The crystal's structure or ground state is in some doubt; see the notes after the results.", "values": {"trapping_energy_eV": 0.0}, "structure": {"cell": {"a": 7.436, "b": 4.293, "c": 14.236, "beta": 100.03}, "sites": [["Hf", "1a", 0, 0, 0], ["Hf", "1a", 0.2478, 0, 0.7499], ["Hf", "1a", 0.4981, 0, 0.5008], ["Hf", "1a", 0.7495, 0, 0.2484], ["Hf", "1b", 0.0023, 0.5, 0.5011], ["Hf", "1b", 0.2491, 0.5, 0.2484], ["Hf", "1b", 0.5, 0.5, 0.0011], ["Hf", "1b", 0.7522, 0.5, 0.7512], ["Rh", "1a", 0.1869, 0, 0.5631], ["Rh", "1a", 0.6876, 0, 0.0611], ["Rh", "1a", 0.9374, 0, 0.8135], ["Rh", "1b", 0.1862, 0.5, 0.0614], ["Ir", "1a", 0.4377, 0, 0.3128], ["Ir", "1b", 0.438, 0.5, 0.8132], ["Ir", "1b", 0.6882, 0.5, 0.5628], ["Ir", "1b", 0.9372, 0.5, 0.3131], ["As", "1a", 0.125, 0, 0.3754], ["As", "1a", 0.3744, 0, 0.124], ["As", "1a", 0.6254, 0, 0.8753], ["As", "1a", 0.8756, 0, 0.6258], ["As", "1b", 0.1244, 0.5, 0.8752], ["As", "1b", 0.3746, 0.5, 0.6255], ["As", "1b", 0.6249, 0.5, 0.3752], ["As", "1b", 0.8745, 0.5, 0.1241]], "relaxed_in": "r²SCAN", "starting_structure": "a calculated one from the Open Quantum Materials Database"}, "ground_state": {"method": "r²SCAN", "program": "our DFT code", "energy_above_hull_meV_per_atom": 0, "magnetic_order": "none"}, "notes_on_the_results": {"notes": ["The supercell has 96 atoms, and its images lie 11.4 Å apart. In that cell, at one mean-value k-point, away from Γ, VASP relaxed one starting distortion with PBEsol, in which it never bound the electron, and then that one with r²SCAN. In r²SCAN, at that k-point, the undistorted cell's lowest empty orbital is 35% on Hf, 35% on As, 17% on Ir and 13% on Rh, counting only what lies within spheres about the atoms, which would miss much of it if it is s-like.", "No self-trapped electron was found. From the likeliest starting structure it spread too far to count as localised in both functionals, even when the forces that it exerts on the atoms were artificially increased. So the trapping energy is given as 0. A large polaron, wider than the cell, isn't ruled out.", "The remaining notes are on the crystal's structure and ground state.", "In r²SCAN, a gap as narrow as this crystal's is often half the real one, or less."]}, "run_times": {"this_property": ["Our DFT code, r²SCAN single point (24 atoms, 24 k-points): 35 s on 4 vCPUs (AMD EPYC).", "Our DFT code, r²SCAN DFPT permittivity and Born charges with their ground state (24 atoms, 18 k-points): 15 min on 16 vCPUs (AMD EPYC).", "Our DFT code, r²SCAN DFPT Γ-point phonons with their ground state (24 atoms, 18 k-points): 3.0 h on 16 vCPUs (AMD EPYC)."]}}